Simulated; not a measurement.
{"formula": "AgAlCr4Te8", "space_group": "F-43m", "property": "band gap", "method": {"name": "HSE06, without phonons or spin–orbit coupling", "program": "dft", "known_error": "In our tests on 44 magnetic insulators of 3d metals, HSE06 missed the measured gap, mostly an edge of absorption, by 0.7 eV on average, and was usually too wide."}, "notes": ["The least direct gap is taken within one spin.", "Spin–orbit coupling, which is left out, may narrow or close this gap.", "In our tests on 257 tellurides, it took 0.2 eV off the gap in the median, and up to 0.6.", "HSE06 can open a false gap in a magnetic chalcogenide, pnictide or intermetallic compound of V, Cr, Fe, Co or Ni that is really a metal, or make a real gap far too wide: in one of our tests three times the measured one.", "HSE06 with spin–orbit coupling isn't set up here for magnets.", "The remaining notes are on the crystal's structure and ground state.", "r²SCAN+rVV10 can choose the wrong magnetic order, or give one to a crystal that really has none."], "caution": "The crystal's structure or ground state is in some doubt; see the notes after the results.", "values": {"band_gap_eV": 0.38, "gap_type": "between opposite spins", "valence_top_at": "Γ", "conduction_bottom_at": "Γ", "least_direct_gap_eV": 0.47, "least_direct_gap_at": "Γ", "band_gap_with_spin_orbit_eV": null}, "structure": {"cell": {"a": 11.445}, "sites": [["Ag", "4a", 0, 0, 0], ["Al", "4c", 0.25, 0.25, 0.25], ["Cr", "16e", 0.6279, 0.6279, 0.6279], ["Te", "16e", 0.3837, 0.3837, 0.3837], ["Te", "16e", 0.8629, 0.8629, 0.8629]], "relaxed_in": "r²SCAN+rVV10", "starting_structure": "a calculated one, made by putting other elements into a structure from the Materials Project or the Crystallography Open Database and relaxing it with the learned potential PET-OMat"}, "ground_state": {"method": "r²SCAN+rVV10", "program": "dft", "energy_above_hull_meV_per_atom": 0, "band_gap_eV": 0.12, "band_gap_with_spin_orbit_eV": 0.0, "magnetic_order": "ferromagnetic", "kind_of_order_is_decided_in_this_method": false}, "notes_on_the_results": {"notes": ["The valence top is in the majority spin, and the conduction bottom in the other.", "The remaining notes are on the crystal's structure and ground state.", "The magnetic order is undecided, since the lowest states are too close to rank with confidence.", "The gap depends on the order: in r²SCAN+rVV10 and on the same k-points, another state, with opposed spins and no net moment, has a gap that is 0.45 eV wider.", "Calculated moments can open a gap as narrow as this crystal's in one that is really a metal, as r²SCAN's do in TaSe₂, though a real gap may also be wider."]}, "run_times": {"this_property": ["HSE06 single point with band energies, 2 runs (14 atoms, 3×3×3 k-mesh, spin-polarised): 82 s (bands at 2 k-points) and 98 s (bands at 3 k-points) on 16 vCPUs (AMD EPYC).", "PBEsol+U single point, 6 runs (14 atoms, 2×2×2 k-mesh, spin-polarised): 8 to 15 s each on 4 vCPUs (AMD EPYC), summing to 73 s.", "PBEsol+U search for the lowest filling of the orbitals (14 atoms, 2×2×2 k-mesh, spin-polarised, light settings): 97 s on 4 vCPUs (AMD EPYC).", "HSE06 single point with band energies (14 atoms, 3×3×3 k-mesh, bands at 3 k-points, spin-polarised): 3.0 min on 16 vCPUs (AMD EPYC).", "Together these used 1.8 vCPU-hours."]}}